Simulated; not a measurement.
{"formula": "Ba2Zr6BCl17", "space_group": "I4/m", "property": "infrared spectrum", "method": {"name": "r²SCAN+rVV10, from the harmonic vibrations at Γ and the Born charges, with the response to a field in r²SCAN", "program": "dft", "known_error": "In our tests of r²SCAN on 200 measured infrared and Raman lines of 41 crystals, half of the frequencies were within 1.6% and nine in ten within 7%, soft ones worst, but no intensity was compared with a measurement."}, "notes": ["By symmetry, the optical modes are 10Ag + 10Bg + 8Eg, seen in Raman spectra alone; 9Au + 12Eu, seen in infrared spectra alone; and 6Bu, seen in neither.", "Only a few kinds of bond are examined in naming a mode's motion, so it may also stretch others.", "The lines are at their harmonic, transverse frequencies. Stability away from Γ wasn't calculated. Intensities are areas, averaged over directions and for a mole of the formula as it's written. A relative one has the largest as 100, and is null where symmetry forbids the line. Brackets give the direction of the field that is absorbed. Only the main shares of the kinetic energy are given.", "The remaining notes are on the crystal's structure and ground state.", "The gap of a halide in r²SCAN+rVV10 is typically 25 to 35% too narrow, by our tests."], "caution": "Some of these results are doubtful; see the notes after them.", "structure": {"cell": {"a": 11.404, "c": 9.893}, "sites": [["Ba", "4d", 0, 0.5, 0.25], ["Zr", "4e", 0, 0, 0.2342], ["Zr", "8h", 0.0741, 0.187, 0], ["B", "2a", 0, 0, 0], ["Cl", "2b", 0, 0, 0.5], ["Cl", "8h", 0.1249, 0.7106, 0], ["Cl", "8h", 0.1444, 0.4093, 0], ["Cl", "16i", 0.0827, 0.2088, 0.2557]], "relaxed_in": "r²SCAN+rVV10", "starting_structure": "a measured one from the Crystallography Open Database"}, "values": {"infrared_active_lines": 21, "strongest_line_cm-1": 286, "its_intensity_km_per_mol": 732, "total_intensity_km_per_mol": 3748, "highest_polar_longitudinal_frequency_cm-1": 663, "lines": [{"frequency_cm-1": 41, "symmetry": "Eg", "relative_intensity": null, "raman_active": true, "kinetic_energy": "Ba 63%, Cl 28%"}, {"frequency_cm-1": 53, "symmetry": "Ag", "relative_intensity": null, "raman_active": true, "kinetic_energy": "Cl 71%, Zr 29%"}, {"frequency_cm-1": 53, "symmetry": "Eu (⊥ c)", "relative_intensity": 32, "raman_active": false, "kinetic_energy": "Ba 67%, Cl 23%"}, {"frequency_cm-1": 56, "symmetry": "Eg", "relative_intensity": null, "raman_active": true, "kinetic_energy": "Cl 52%, Ba 31%, Zr 17%"}, {"frequency_cm-1": 56, "symmetry": "Au (∥ c)", "relative_intensity": 7, "raman_active": false, "kinetic_energy": "Ba 65%, Cl 22%"}, {"frequency_cm-1": 77, "symmetry": "Bg", "relative_intensity": null, "raman_active": true, "kinetic_energy": "Ba 79%, Cl 20%"}, {"frequency_cm-1": 86, "symmetry": "Eu (⊥ c)", "relative_intensity": 1, "raman_active": false, "kinetic_energy": "Cl 93%"}, {"frequency_cm-1": 99, "symmetry": "Au (∥ c)", "relative_intensity": 2, "raman_active": false, "kinetic_energy": "Cl 97%"}, {"frequency_cm-1": 103, "symmetry": "Bu", "relative_intensity": null, "raman_active": false, "kinetic_energy": "Cl 100%"}, {"frequency_cm-1": 117, "symmetry": "Ag", "relative_intensity": null, "raman_active": true, "kinetic_energy": "Cl 86%"}, {"frequency_cm-1": 117, "symmetry": "Eg", "relative_intensity": null, "raman_active": true, "kinetic_energy": "Cl 72%, Zr 26%"}, {"frequency_cm-1": 119, "symmetry": "Eu (⊥ c)", "relative_intensity": 1, "raman_active": false, "kinetic_energy": "Cl 84%"}, {"frequency_cm-1": 120, "symmetry": "Bu", "relative_intensity": null, "raman_active": false, "kinetic_energy": "Cl 57%, Zr 43%"}, {"frequency_cm-1": 128, "symmetry": "Eu (⊥ c)", "relative_intensity": 21, "raman_active": false, "kinetic_energy": "Cl 71%, Zr 24%"}, {"frequency_cm-1": 130, "symmetry": "Bg", "relative_intensity": null, "raman_active": true, "kinetic_energy": "Cl 89%"}, {"frequency_cm-1": 133, "symmetry": "Au (∥ c)", "relative_intensity": 2, "raman_active": false, "kinetic_energy": "Cl 86%"}, {"frequency_cm-1": 138, "symmetry": "Eg", "relative_intensity": null, "raman_active": true, "kinetic_energy": "Cl 89%"}, {"frequency_cm-1": 149, "symmetry": "Eu (⊥ c)", "relative_intensity": 13, "raman_active": false, "kinetic_energy": "Cl 65%, Zr 32%"}, {"frequency_cm-1": 150, "symmetry": "Bg", "relative_intensity": null, "raman_active": true, "kinetic_energy": "Cl 76%, Ba 17%"}, {"frequency_cm-1": 150, "symmetry": "Au (∥ c)", "relative_intensity": 46, "raman_active": false, "kinetic_energy": "Cl 63%, Zr 26%"}, {"frequency_cm-1": 151, "symmetry": "Eg", "relative_intensity": null, "raman_active": true, "kinetic_energy": "Cl 67%, Zr 32%"}, {"frequency_cm-1": 151, "symmetry": "Bu", "relative_intensity": null, "raman_active": false, "kinetic_energy": "Cl 93%"}, {"frequency_cm-1": 156, "symmetry": "Bg", "relative_intensity": null, "raman_active": true, "kinetic_energy": "Cl 63%, Zr 37%"}, {"frequency_cm-1": 158, "symmetry": "Ag", "relative_intensity": null, "raman_active": true, "kinetic_energy": "Cl 78%, Zr 22%"}, {"frequency_cm-1": 161, "symmetry": "Eg", "relative_intensity": null, "raman_active": true, "kinetic_energy": "Cl 78%, Zr 21%"}, {"frequency_cm-1": 165, "symmetry": "Bu", "relative_intensity": null, "raman_active": false, "kinetic_energy": "Cl 91%"}, {"frequency_cm-1": 168, "symmetry": "Au (∥ c)", "relative_intensity": 0, "raman_active": false, "kinetic_energy": "Zr 61%, Cl 35%"}, {"frequency_cm-1": 173, "symmetry": "Eu (⊥ c)", "relative_intensity": 1, "raman_active": false, "kinetic_energy": "Zr 64%, Cl 33%"}, {"frequency_cm-1": 182, "symmetry": "Bg", "relative_intensity": null, "raman_active": true, "kinetic_energy": "Cl 68%, Zr 32%"}, {"frequency_cm-1": 195, "symmetry": "Ag", "relative_intensity": null, "raman_active": true, "kinetic_energy": "Cl 71%, Zr 29%"}, {"frequency_cm-1": 211, "symmetry": "Bg", "relative_intensity": null, "raman_active": true, "kinetic_energy": "Cl 99%"}, {"frequency_cm-1": 220, "symmetry": "Eu (⊥ c)", "relative_intensity": 64, "raman_active": false, "kinetic_energy": "Cl 77%, Zr 22%"}, {"frequency_cm-1": 226, "symmetry": "Bu", "relative_intensity": null, "raman_active": false, "kinetic_energy": "Cl 90%"}, {"frequency_cm-1": 226, "symmetry": "Au (∥ c)", "relative_intensity": 12, "raman_active": false, "kinetic_energy": "Cl 94%"}, {"frequency_cm-1": 230, "symmetry": "Ag", "relative_intensity": null, "raman_active": true, "kinetic_energy": "Zr 63%, Cl 37%"}, {"frequency_cm-1": 232, "symmetry": "Eu (⊥ c)", "relative_intensity": 21, "raman_active": false, "kinetic_energy": "Cl 78%, Zr 22%"}, {"frequency_cm-1": 235, "symmetry": "Ag", "relative_intensity": null, "raman_active": true, "kinetic_energy": "Cl 94%"}, {"frequency_cm-1": 238, "symmetry": "Bg", "relative_intensity": null, "raman_active": true, "kinetic_energy": "Cl 91%"}, {"frequency_cm-1": 246, "symmetry": "Eg", "relative_intensity": null, "raman_active": true, "kinetic_energy": "Cl 62%, Zr 38%"}, {"frequency_cm-1": 249, "symmetry": "Ag", "relative_intensity": null, "raman_active": true, "kinetic_energy": "Cl 59%, Zr 41%"}, {"frequency_cm-1": 251, "symmetry": "Bg", "relative_intensity": null, "raman_active": true, "kinetic_energy": "Cl 59%, Zr 41%"}, {"frequency_cm-1": 254, "symmetry": "Eu (⊥ c)", "relative_intensity": 7, "raman_active": false, "kinetic_energy": "Cl 79%, Zr 20%"}, {"frequency_cm-1": 257, "symmetry": "Ag", "relative_intensity": null, "raman_active": true, "kinetic_energy": "Cl 64%, Zr 36%"}, {"frequency_cm-1": 272, "symmetry": "Au (∥ c)", "relative_intensity": 88, "raman_active": false, "kinetic_energy": "Cl 91%"}, {"frequency_cm-1": 284, "symmetry": "Ag", "relative_intensity": null, "raman_active": true, "kinetic_energy": "Cl 81%, Zr 19%"}, {"frequency_cm-1": 286, "symmetry": "Eu (⊥ c)", "relative_intensity": 100, "raman_active": false, "kinetic_energy": "Cl 79%, Zr 21%"}, {"frequency_cm-1": 292, "symmetry": "Bg", "relative_intensity": null, "raman_active": true, "kinetic_energy": "Cl 79%, Zr 21%"}, {"frequency_cm-1": 298, "symmetry": "Bu", "relative_intensity": null, "raman_active": false, "kinetic_energy": "Cl 69%, Zr 31%"}, {"frequency_cm-1": 300, "symmetry": "Eu (⊥ c)", "relative_intensity": 37, "raman_active": false, "kinetic_energy": "Cl 77%, Zr 22%"}, {"frequency_cm-1": 303, "symmetry": "Au (∥ c)", "relative_intensity": 54, "raman_active": false, "kinetic_energy": "Cl 72%, Zr 28%"}, {"frequency_cm-1": 317, "symmetry": "Eg", "relative_intensity": null, "raman_active": true, "kinetic_energy": "Cl 53%, Zr 47%"}, {"frequency_cm-1": 319, "symmetry": "Bg", "relative_intensity": null, "raman_active": true, "kinetic_energy": "Cl 56%, Zr 44%"}, {"frequency_cm-1": 340, "symmetry": "Ag", "relative_intensity": null, "raman_active": true, "kinetic_energy": "Cl 59%, Zr 41%"}, {"frequency_cm-1": 634, "symmetry": "Au (∥ c)", "relative_intensity": 0, "raman_active": false, "kinetic_energy": "B 93%", "motion": "stretches Zr–B"}, {"frequency_cm-1": 663, "symmetry": "Eu (⊥ c)", "relative_intensity": 2, "raman_active": false, "kinetic_energy": "B 94%", "motion": "stretches Zr–B"}]}, "ground_state": {"method": "r²SCAN+rVV10", "program": "dft", "energy_above_hull_meV_per_atom": 0, "magnetic_order": "none"}, "notes_on_the_results": {"notes": ["The second strongest line, at 272 cm⁻¹, is 88% as strong as the strongest, so a small error could make them change places.", "The Born charges, as means over directions and each element's atoms, are 3.06 for Ba, 1.87 for Zr, 0.64 for B and −1.06 for Cl. A line's dipole needn't follow from the mean Born charges, since their principal values run from 1.05 to 3.88 for Zr and from −4.62 to −0.33 for Cl."]}, "run_times": {"this_property": ["r²SCAN+rVV10 finite-difference Γ-point phonons with their ground state (26 atoms, 32 k-points): 6.6 min on 16 vCPUs (Intel Xeon).", "r²SCAN DFPT permittivity and Born charges with their ground state (26 atoms, 32 k-points, further k-points of its own for the field's response): 51 s on 16 vCPUs (AMD EPYC).", "Together these used 2.0 vCPU-hours."]}}